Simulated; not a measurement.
{"film": "amorphous Ga–Zn oxide (Ga:Zn = 5:1)", "defect": "one added H", "method": "Plane-wave PAW DFT in VASP 6.6.1, with the potentials In_d, Ga_d_GW, Zn, O and H, at 450 eV, in a periodic amorphous cell of about 72 metal atoms, made self-consistent at the one k-point (¼, ¼, ¼). Each run begins with a rough one in PBEsol, which in a charged cell gives a BRMIX warning, as it starts from neutral atoms. Every run is a single point at a structure that r²SCAN relaxed in our DFT code, in a cell that a learned potential had quenched. A defect's structure is a minimum from a search about one site. It needn't be the lowest there, nor its charge the stable one. The cell has one defect for about 100 O, and a uniform background cancels any charge. Its O are matched to the perfect film's by the least movement, which also names any vacant site, and a distance from the defect is from the nearest of that site and its H. r²SCAN and LAK are meta-GGAs, and HSE06 is a screened hybrid. A quadrupole coupling, as NMR sees it, is C_Q = eQV_zz/h, where V_zz is the largest principal value in size of the electric field gradient at the nucleus, with the atoms at rest and no spin. η is that tensor's asymmetry, from 0 to 1, and near 1 the sign of C_Q means little. Q is 2.85783 for ²H, −25.58 for ¹⁷O, 772 for ¹¹⁵In, 107 for ⁷¹Ga and 122 for ⁶⁷Zn, in mb (Pyykkö, Mol. Phys. 116, 1328, 2018), the last good to 8%. The cores are frozen, so their polarisation is left out. The atoms described are any H, any hydroxyl's O, the nearest metal to any H on metal and, where electrons are trapped, the nearby metal or pair of metals whose spheres gain most s electrons in r²SCAN. Beside an H, those must also match the metals that hold the electrons in our DFT code. If that leaves no O or no metal, the most changed one is added, which is that within 4 Å whose 1s level the defect moves most, up or down. In, Ga and Zn count as bonded to O within 2.65, 2.35 and 2.5 Å, and to H within 2.45, 2.2 and 2.25, and H to O within 1.3.", "film's_making": "The film is modelled by 8 cubic, periodic and stoichiometric cells of 174 atoms, with no surface and no hydrogen of their own. A learned potential cooled each from a melt, at 10 K/ps from 1,900 to 700 K, at no pressure. r²SCAN relaxed the cells to zero pressure, though a cube keeps a shear stress of about 1 GPa, and aged them: it put a vacancy (neutral, and +2) or a proton at each O, or a hydride beside each metal atom, relaxed, undid that and relaxed again, and kept any form that was over 0.04 eV lower with no O–O or metal–metal bond. A wider search can still find lower ones. A sputtered or ALD film isn't made so, and its structure may differ.", "known_errors": "Against PySCF's r²SCAN with all electrons in 11 small molecules, the gradients at In, Ga and Zn were on average 10 to 12% too small with the usual potentials, and 2 to 4% with semicore ones, which free the next s and p shells. With either they were about 4% too small at O, and 3% too large at H. In four cells of amorphous InGaZnO₄, semicore potentials raised In's by 10%, Ga's by 9% and Zn's by 4%. No value here is corrected for that. In five defects' cells with the usual potentials, a cutoff of 600 eV or four k-points moved an element's in r²SCAN by under 1% on average. No larger cell was tried, and no second code has repeated a film.", "lab_check": "Against seven measured couplings of Zn, Ga and O in crystalline oxides and hydroxides, r²SCAN's median miss was 20%, which misses our bar of 15%, LAK's 20% and HSE06's 18%. r²SCAN's were 20 to 26% too small at three Ga, 43% at the one Zn, and up to 17% too large at three O. With semicore potentials, which we tried afterwards, its median miss was 18%. We found none at In or H, or in a film.", "series": "Quadrupole couplings: added H atoms in amorphous Ga–Zn oxide (Ga:Zn = 5:1)", "cell": {"name": "cell 3, site 145", "atoms_with_no_defect": "Ga60 Zn12 O102", "side_Å": 12.83, "film's_density_g/cm³": 5.2}, "charge": "−1", "hydrogen_is": "H on metal", "atoms_within_4_Å_of_the_defect_or_described_below,_by_their_numbers_in_this_cell,_xyz_in_Å": "H 174: 0.00 0.00 0.00; Ga 59: 1.49 0.18 -0.40; Zn 63: -1.61 0.97 1.21; O 82: -1.57 -0.97 1.71; O 164: -1.67 2.04 -0.35; O 153: 2.14 -1.61 -0.53; Zn 62: -1.73 0.87 -1.97; O 165: -0.11 1.04 2.60; O 145: 2.46 1.08 0.88; O 94: 1.72 1.04 -2.00; O 119: -0.50 -2.79 -0.19; Ga 15: 1.10 -2.55 0.72; Ga 6: -2.22 -1.95 0.03; O 87: -2.79 -0.44 -0.92; O 167: -0.69 -0.60 -2.96; O 142: 1.28 -1.70 2.35; Ga 26: -0.08 -0.78 3.15; Ga 3: 1.59 1.76 2.39; Ga 35: 0.95 0.12 -3.40; Zn 71: 1.26 2.99 -2.08", "about_this_form": ["This form came from a search for H on metal, which usually isn't the lowest at this charge: in r²SCAN a hydroxyl beside a metal–metal bond is often lower."], "nuclei": [{"nucleus": "²H of atom 174", "is": "an H on metal", "neighbours_(and_how_many_O_each_metal_has)": "Ga at 1.55 Å (3 O), Zn at 2.23 Å (4 O); nearest O at 2.51 and 2.66 Å", "C_Q_MHz": {"r²SCAN": 0.082, "LAK": 0.085, "HSE06": 0.082}, "η": {"r²SCAN": 0.03, "LAK": 0.03, "HSE06": 0.03}}, {"nucleus": "¹⁷O of atom 153", "is": "the most changed O within 4 Å", "neighbours_(and_how_many_O_each_metal_has)": "Ga at 1.87 Å (4 O), Ga at 1.88 Å (4 O), Ga at 1.91 Å (3 O)", "from_the_defect_Å": 2.73, "in_the_perfect_film": "Ga at 1.85 Å (4 O), Ga at 1.88 Å (4 O), Ga at 1.89 Å (4 O)", "moved_from_there_Å": 0.07, "in_the_perfect_film_in_r²SCAN": {"C_Q_MHz": 6.49, "η": 0.27}, "C_Q_MHz": {"r²SCAN": 6.09, "LAK": 5.72, "HSE06": 6.27}, "η": {"r²SCAN": 0.34, "LAK": 0.34, "HSE06": 0.34}}, {"nucleus": "⁷¹Ga of atom 59", "is": "the nearest metal to an H on metal", "neighbours": "O at 1.83, 1.84 and 1.91 Å; H at 1.55 Å; nearest metal Ga at 2.98 Å", "from_the_defect_Å": 1.55, "in_the_perfect_film": "O at 1.80, 1.82, 1.85 and 1.90 Å; nearest metal Ga at 2.72 Å", "moved_from_there_Å": 0.93, "in_the_perfect_film_in_r²SCAN": {"C_Q_MHz": 17.7, "η": 0.61}, "C_Q_MHz": {"r²SCAN": -18.9, "LAK": -18.8, "HSE06": -19.4}, "η": {"r²SCAN": 0.77, "LAK": 0.78, "HSE06": 0.79}}], "other_atoms_within_4_Å": {"columns": "the atom (and its neighbours), its distance from the defect in Å, C_Q in MHz in the perfect film in r²SCAN, the same here in r²SCAN, LAK and HSE06, and η here in r²SCAN", "rows": ["Zn 63 (4 O and 1 H, was 5 O) 2.23 -19.7 -26.9 -27.2 -28.1 0.29", "O 82 (Ga3Zn) 2.51 1.90 2.07 1.94 2.15 0.47", "O 164 (GaZn2) 2.66 5.75 5.61 5.20 5.77 0.27", "Zn 62 (4 O) 2.76 19.6 21.2 21.6 21.3 0.05", "O 165 (Ga2Zn2) 2.80 -3.32 3.11 2.97 3.19 0.96", "O 145 (Ga3) 2.82 6.07 5.80 5.43 6.01 0.10", "O 94 (Ga2Zn) 2.83 4.97 5.05 4.73 5.21 0.43", "O 119 (Ga3) 2.84 6.00 6.04 5.67 6.23 0.10", "Ga 15 (4 O) 2.87 24.7 25.1 25.0 25.8 0.22", "Ga 6 (5 O) 2.95 6.2 -7.2 -7.2 -7.4 0.93", "O 87 (Ga2Zn) 2.97 5.73 5.60 5.27 5.78 0.47", "O 167 (Ga2Zn) 3.10 5.71 5.82 5.46 6.01 0.50", "O 142 (Ga2Zn) 3.17 4.68 4.75 4.45 4.92 0.85", "Ga 26 (5 O) 3.25 23.7 20.3 20.4 20.9 0.13", "Ga 3 (4 O) 3.37 11.7 10.8 10.8 11.2 0.90", "Ga 35 (4 O) 3.54 20.3 18.2 18.3 18.6 1.00", "Zn 71 (5 O, was 4 O) 3.85 -13.5 -11.3 -11.4 -11.6 0.79"]}, "run_times": ["r²SCAN ground state, with core levels and field gradients, in VASP, 2 runs (174 to 175 atoms): 439 to 633 s each on 16 vCPUs (Intel Xeon).", "LAK ground state, with core levels and field gradients, in VASP (175 atoms): 649 s on 16 vCPUs (AMD EPYC).", "HSE06 ground state, with core levels and field gradients, in VASP (175 atoms): 4,043 s on 16 vCPUs (AMD EPYC)."]}